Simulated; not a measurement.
{"formula": "Y4Mg5In", "space_group": "C2/m", "property": "magnetic moments under pressure", "method": {"name": "r²SCAN, from cells of slightly less and more volume with the shape and atoms relaxed, at 0 K", "program": "dft", "known_error": "In our tests of r²SCAN on three strongly magnetic metals, the net moment's fall with pressure was within 12% of the measured one in two of them, but three times too small in YFe₂, and in 29 crystals whose d ln m/d ln V was 1 or more, another meta-GGA found no magnetic order in half, and typically differed by a factor of two in the rest."}, "caution": "The crystal's structure or ground state is in some doubt; see the notes after the results.", "values": {"log_moment_slope_with_log_volume": null, "hydrostatic_bulk_modulus_GPa": 45.9}, "structure": {"cell": {"a": 15.732, "b": 5.277, "c": 6.571, "beta": 105.23}, "sites": [["Y", "4i", 0.1936, 0, 0.8055], ["Y", "4i", 0.4023, 0, 0.6081], ["Mg", "2a", 0, 0, 0], ["Mg", "4i", 0.2003, 0, 0.3015], ["Mg", "4i", 0.4009, 0, 0.0867], ["In", "2c", 0, 0, 0.5]], "relaxed_in": "r²SCAN", "starting_structure": "a calculated one from the Alexandria database"}, "ground_state": {"method": "r²SCAN", "program": "dft", "energy_above_hull_meV_per_atom": 23, "magnetic_order": "ferromagnetic", "kind_of_order_is_decided_in_this_method": false}, "notes_on_the_results": {"notes": ["With 2% less and more volume (steps of 0.02 in ln V), and the shape and atoms relaxed, in the same magnetic order, the pressure changes by +0.95 and −0.89 GPa, which is a bulk modulus of 45.9 GPa. Each 1% of volume changes a by 0.28%, b by 0.34% and c by 0.37%, and the angles too.", "The moments are too weak for a slope, at 0.046 μB per atom. From the squeezed cell to the stretched one, the integral of the spin density's size is 0.045, 0.046 and 0.046 μB per atom.", "The remaining notes are on the crystal's structure and ground state.", "The magnetic order is undecided, since the lowest states are too close to rank with confidence. DFT often gives a metal weak moments that the real one lacks, so this one's may not be real."]}, "run_times": {"this_property": ["r²SCAN relaxation in a fixed cell, 9 runs (10 atoms, 384 k-points, spin-polarised): from 32 s (1 step) to 76 s (3 steps) on 16 vCPUs (AMD EPYC), summing to 8.6 min."]}}